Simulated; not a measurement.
{"formula": "Cr(BF4)2", "space_group": "C2/m", "property": "magnetocrystalline anisotropy and orbital moments", "method": {"name": "r²SCAN with spin–orbit coupling, in the projected form, by second variation", "program": "dft", "known_error": "Our tests hardly cover such a crystal, and so don't give its error. r²SCAN has no unique form for spins that can tilt. On 60 random magnets with small cells, in the DFT code but with older PAW data and coarser k-meshes, the spin–orbit part in its multicollinear form, which we trust less, differed from the projected form's by a median of 21%, and had the other sign for 6. In the projected form, second variation came within 10% of self-consistent runs for 56 of the 58 of those that had both."}, "notes": ["These values belong to the calculated collinear order, which may well not be the real one, and another order would have others.", "Spin–orbit coupling is added to the collinear state by second variation. In r²SCAN the spin moments within atomic spheres are Cr ±3.15 μB. This calculation leaves out the U, so its moments and gap differ from the ground state's. Without spin–orbit coupling, and on a rough k-mesh, the gap is about 1.6 eV.", "The anisotropy is for 0 K, and includes the dipolar energy. We haven't tested the orbital moments against measurements.", "The remaining notes are on the crystal's structure and ground state.", "In our tests on five chlorides and bromides, the gap in r²SCAN with a U was up to 1.5 eV too narrow. We have tested no fluoride, whose gap may be several eV too narrow.", "r²SCAN+U+rVV10 can choose the wrong magnetic order, or give one to a crystal that really has none."], "caution": "Some of these results are doubtful; see the notes after them.", "values": {"anisotropy_constant_MJ_per_m3": 0.29, "anisotropy_energy_meV_per_magnetic_atom": 0.23, "easy_axis": "b", "hard_axis": "[0.43 0 1]", "direction_is_clear_of_the_known_error": null, "orbital_moments_μB": {"spins along b": {"Cr": -0.035}, "spins along [2 0 −3]": {"Cr": -0.024}}}, "structure": {"cell": {"a": 9.531, "b": 5.623, "c": 4.85, "beta": 106.05}, "sites": [["Cr", "2a", 0, 0, 0], ["B", "4i", 0.1995, 0, 0.6711], ["F", "4i", 0.1605, 0, 0.3599], ["F", "4i", 0.3466, 0, 0.77], ["F", "8j", 0.1321, 0.1974, 0.76]], "relaxed_in": "r²SCAN+U+rVV10 (U = 1 eV on Cr)", "starting_structure": "a calculated one from the Alexandria database"}, "ground_state": {"method": "r²SCAN+U+rVV10", "program": "dft", "energy_above_hull_meV_per_atom": 38, "magnetic_order": "antiferromagnetic", "kind_of_order_is_decided_in_this_method": false}, "notes_on_the_results": {"notes": ["In the calculated order, spins are opposed in all of the Cr–Cr pairs at 4.85 Å and in all at 5.53 Å. The real crystal's pattern can be another.", "These values may be far off, even in sign, since it is an insulator whose Cr has 4 of one spin's d orbitals, and none of the other's, over 80% full.", "The easiest direction comes out as b. Spins along [2 0 −3] cost 0.228 meV per magnetic atom more, and along [0.43 0 1], the hardest, 0.547. The barrier between the first two is K = 0.292 MJ/m³. In our tests on insulators semilocal functionals have missed by as much as this K, so which direction is easiest is in some doubt.", "In meV per magnetic atom, the energy along [2 0 −3] less that along b is made of +0.207 from spin–orbit coupling in second variation and +0.021 from the dipolar fields between the atoms (without a sample's shape). Half the change in each element's spin–orbit energy is Cr +0.208, B +0.000, F −0.001. That splits what two elements cause together equally between them, and would add up to the first part if second order were exact.", "Orbital moments are means over a site's atoms, projected on orthogonalised (Löwdin) atomic orbitals, in second variation, and positive where parallel to the atom's spin.", "The dipolar part is summed over the spin density of the run without spin–orbit coupling. It leaves out each atom's field on itself, taking an atom to be all the points that lie nearest to it. With touching spheres as the atoms, it would be +0.044 meV per magnetic atom, in place of +0.021.", "In its projected form, r²SCAN sees the spin density only along the direction that is being tested, so a tilt of the spins away from that direction has no exchange field.", "The finest k-mesh has 360 points, with a smearing of 0.05 eV. The directions are compared by their free energies at that smearing. The PAW data and the cutoff, of 627 eV, are the defaults of the DFT code.", "The remaining notes are on the crystal's structure and ground state.", "The crystal lies 38 meV per atom above another structure of this formula, one from our own calculations in space group C2/m too but with its atoms arranged differently.", "The magnetic order is undecided, since the lowest states are too close to rank with confidence.", "The gap depends on the order: in r²SCAN+U+rVV10 and on the same k-points, another state, with a net moment of 4.0 μB per formula unit, has a gap that is 0.05 eV narrower."]}, "run_times": {"this_property": ["r²SCAN single point (22 atoms, 45 k-points, spin-polarised): 15 s on 4 vCPUs (Intel Xeon).", "NumPy and SciPy, dipolar sum over the spin density: 11 s on 4 vCPUs (Intel Xeon).", "r²SCAN single point with force-theorem magnetic anisotropy, continued from the converged state (22 atoms, 45 k-points, 360-point k-mesh for the non-self-consistent bands, spin-polarised): 2.8 min on 4 vCPUs (Intel Xeon).", "Together these used 13 vCPU-minutes."]}}